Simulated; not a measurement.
{"formula": "Y3Ir2Ga9", "space_group": "Immm", "property": "Mössbauer parameters", "of": {"nucleus": "193Ir"}, "method": {"name": "r²SCAN", "program": "dft", "known_error": "These runs use's own PAW data, which differ from the ground state's."}, "notes": ["Spin–orbit coupling is left out, which can move the gradients at and beside Ir. In our tests it moved some heavy elements' by next to nothing, and Bi's in Bi₂Se₃ by over half."], "values": {"sites": {"Ir": {"isomer_shift_mm_per_s": -0.79, "quadrupole_splitting_mm_per_s": -1.29, "Vzz_1e21_V_per_m2": -7.81, "asymmetry": 0.67, "Vzz_axis": "along c"}}}, "structure": {"cell": {"a": 4.234, "b": 9.423, "c": 12.363}, "sites": [["Y", "2a", 0, 0, 0], ["Y", "4i", 0, 0, 0.2974], ["Ir", "4h", 0, 0.1776, 0.5], ["Ga", "2d", 0.5, 0, 0.5], ["Ga", "8l", 0, 0.2822, 0.1339], ["Ga", "8l", 0, 0.364, 0.346]], "relaxed_in": "r²SCAN", "starting_structure": "a calculated one from the Alexandria database"}, "ground_state": {"method": "r²SCAN", "program": "dft", "energy_above_hull_meV_per_atom": 64, "magnetic_order": "none"}, "notes_on_the_results": {"notes": ["The parameters are for atoms at rest. Velocities are for the γ ray of 73 keV. The splitting has the sign of eQVzz, for the ground level's tabulated quadrupole moment Q of +751 mb (Stone, IAEA, INDC(NDS)-0833, 2021).", "By Löwdin's projections in the DFT code, Ir's d orbitals hold 8.12 electrons, and dxy + dx²−y² − (dxz + dyz)/2 − dz² is +0.03, with z along the axis of Vzz. These counts move charge from anions to cations, so they compare only between sites with like neighbours, and to about 0.03 electron. A positive imbalance makes Vzz more positive, but uneven p orbitals, which aren't counted, often outweigh it.", "The isomer shift is against Ir metal, from the density at the nucleus by a straight line that is fitted to the measured shifts of 7 sites. So few sites make the known error itself unsure, and five of them are complex ions, which we calculated in salts of our own choice."]}, "run_times": {"this_property": ["r²SCAN single point with electric field gradients (14 atoms, 768 k-points): 2.0 min on 4 vCPUs (Intel Xeon).", "r²SCAN single point with electric field gradients on a coarser k-mesh as a check (14 atoms, 400 k-points): 37 s on 4 vCPUs (Intel Xeon).", "r²SCAN single point (14 atoms, 400 k-points): 26 s on 16 vCPUs (Intel Xeon).", "Together these used 17 vCPU-minutes."]}}